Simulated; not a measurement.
{"material": "amorphous Lu₀.₈Si₀.₂O₀.₉₇N₀.₄₂ on GaN", "family": "amorphous insulators on GaN and silicon carbide", "design": {"channel": "GaN", "host": "Lu", "guest": "Si", "share": 0.2, "nitrogen": 0.3}, "what": "one periodic stack of amorphous Lu₀.₈Si₀.₂O₀.₉₇N₀.₄₂ and GaN(0001), with two interfaces", "formula": "Ga120Lu38H18N142O51Si9", "method": "Quenched from the melt with the learned potential PET-MAD, and partly relaxed in r²SCAN with the channel's inner planes held. The barriers use this stack's line-up, HSE06 edges for the channel, and dielectric-dependent PBE0 edges for the vibrating glass. The channel is two mirrored halves, whose backs are capped with hydrogen and face each other across a gap.", "check_against_measurements": {"summary": "Barriers for holes were compared with 18 photoemission values from three groups, mostly of simple oxides on GaN. A change of insulator within one group's values was 0.63 eV off, against 1.03 eV for predicting no change, but among the metal oxides alone it was hardly better than predicting no change. Barriers for electrons failed the same check (1.6 eV off, no better than no change), and oxynitrides, the interface's own dipole and the other properties are unchecked.", "properties": {"barrier for holes": {"bar": "missed, with an error in a change of 0.63 eV, where 0.5 was allowed and predicting no change gives 1.03", "least_change_taken_as_resolved": "0.65 eV"}}, "failed": {"barrier for electrons": "an error in a change of 1.63 eV, against a bar of 0.50 and 1.60 for predicting no change"}}, "known_limit": "Against 12 measured cases on GaN and SiC, ten of this method's conduction edges were within about 0.8 eV, as often high as low. MgO's was about 3 eV too low, and that of an oxide of Al and Ti 1.5 eV too high. So a change in the barrier for electrons between insulators was no better than predicting none.", "caveats": ["By our own rule, a cell is partly crystallised if its cations' strongest Bragg peak is over half a perfect crystal's. Glassy ones have 0.15 to 0.4 of it, and some lie between.", "The hybrid's gaps of these glasses can miss those of real films by about 2 eV either way. Silica's is 9.9 eV against a measured 8.9 (Afanas'ev and Stesmans, 2000), and MgO's barriers on GaN are 2.3 eV for holes and 0.1 for electrons, against a measured 1.2 and 2.8 (Supardan and colleagues, 2019)."], "quench_ps": 13.8, "partly_crystallised": false, "strongest_bragg_peak_of_the_cations": 0.201, "barriers_ev": {"electrons": 2.512, "holes": -1.473}, "r2scan_gap_at_one_k_point_ev": 0.297, "largest_force_left_ev_angstrom": 0.052, "structure_from_learned_potential": {"lattice_angstrom": [[9.567, 5.524, 0.0], [-9.567, 5.524, 0.0], [0.0, 0.0, 47.332]], "sites_fractional": [["Ga", 0.0062, 0.5071, 0.5839], ["Ga", 0.1665, 0.8348, 0.5935], ["Ga", 0.9991, 0.9972, 0.5937], ["Ga", 0.1757, 0.3524, 0.5934], ["Ga", 0.3426, 0.6812, 0.5966], ["Ga", 0.3389, 0.174, 0.5945], ["Ga", 0.5043, 0.5081, 0.593], ["Ga", 0.6694, 0.8333, 0.5904], ["Ga", 0.5053, 0.004, 0.5856], ["Ga", 0.6752, 0.3395, 0.5919], ["Ga", 0.8356, 0.6698, 0.5907], ["Ga", 0.8423, 0.1728, 0.5943], ["N", 0.1743, 0.6738, 0.5789], ["N", 0.3363, 0.0052, 0.5805], ["N", 0.1685, 0.1736, 0.5824], ["N", 0.341, 0.5133, 0.5796], ["N", 0.5062, 0.8387, 0.578], ["N", 0.505, 0.3391, 0.5805], ["N", 0.6672, 0.6681, 0.5771], ["N", 0.8369, 0.003, 0.5794], ["N", 0.6737, 0.1709, 0.5788], ["N", 0.8378, 0.5032, 0.5773], ["N", 0.0046, 0.8381, 0.5784], ["N", 0.0063, 0.3395, 0.5783], ["Ga", 0.1704, 0.6698, 0.5371], ["Ga", 0.332, 0.0008, 0.5375], ["Ga", 0.1664, 0.1674, 0.539], ["Ga", 0.3347, 0.5022, 0.5384], ["Ga", 0.5003, 0.8318, 0.5368], ["Ga", 0.5003, 0.3345, 0.5383], ["Ga", 0.666, 0.6663, 0.5369], ["Ga", 0.834, 0.0002, 0.538], ["Ga", 0.6694, 0.1685, 0.5371], ["Ga", 0.8324, 0.5006, 0.5361], ["Ga", 0.0004, 0.8342, 0.5376], ["Ga", 0.0008, 0.3321, 0.5368], ["N", 0.0, 0.5, 0.5244], ["N", 0.1667, 0.8333, 0.5244], ["N", 0.0, 0.0, 0.5244], ["N", 0.1667, 0.3333, 0.5244], ["N", 0.3333, 0.6667, 0.5244], ["N", 0.3333, 0.1667, 0.5244], ["N", 0.5, 0.5, 0.5244], ["N", 0.6667, 0.8333, 0.5244], ["N", 0.5, 0.0, 0.5244], ["N", 0.6667, 0.3333, 0.5244], ["N", 0.8333, 0.6667, 0.5244], ["N", 0.8333, 0.1667, 0.5244], ["Ga", 0.0, 0.5, 0.483], ["Ga", 0.1667, 0.8333, 0.483], ["Ga", 0.0, 0.0, 0.483], ["Ga", 0.1667, 0.3333, 0.483], ["Ga", 0.3333, 0.6667, 0.483], ["Ga", 0.3333, 0.1667, 0.483], ["Ga", 0.5, 0.5, 0.483], ["Ga", 0.6667, 0.8333, 0.483], ["Ga", 0.5, 0.0, 0.483], ["Ga", 0.6667, 0.3333, 0.483], ["Ga", 0.8333, 0.6667, 0.483], ["Ga", 0.8333, 0.1667, 0.483], ["N", 0.1667, 0.6667, 0.4695], ["N", 0.3333, 1.0, 0.4695], ["N", 0.1667, 0.1667, 0.4695], ["N", 0.3333, 0.5, 0.4695], ["N", 0.5, 0.8333, 0.4695], ["N", 0.5, 0.3333, 0.4695], ["N", 0.6667, 0.6667, 0.4695], ["N", 0.8333, 1.0, 0.4695], ["N", 0.6667, 0.1667, 0.4695], ["N", 0.8333, 0.5, 0.4695], ["N", 0.0, 0.8333, 0.4695], ["N", 1.0, 0.3333, 0.4695], ["Ga", 0.1667, 0.6667, 0.4282], ["Ga", 0.3333, 1.0, 0.4282], ["Ga", 0.1667, 0.1667, 0.4282], ["Ga", 0.3333, 0.5, 0.4282], ["Ga", 0.5, 0.8333, 0.4282], ["Ga", 0.5, 0.3333, 0.4282], ["Ga", 0.6667, 0.6667, 0.4282], ["Ga", 0.8333, 1.0, 0.4282], ["Ga", 0.6667, 0.1667, 0.4282], ["Ga", 0.8333, 0.5, 0.4282], ["Ga", 0.0, 0.8333, 0.4282], ["Ga", 1.0, 0.3333, 0.4282], ["N", 0.0, 0.5, 0.4146], ["N", 0.1667, 0.8333, 0.4146], ["N", 0.0, 0.0, 0.4146], ["N", 0.1667, 0.3333, 0.4146], ["N", 0.3333, 0.6667, 0.4146], ["N", 0.3333, 0.1667, 0.4146], ["N", 0.5, 0.5, 0.4146], ["N", 0.6667, 0.8333, 0.4146], ["N", 0.5, 0.0, 0.4146], ["N", 0.6667, 0.3333, 0.4146], ["N", 0.8333, 0.6667, 0.4146], ["N", 0.8333, 0.1667, 0.4146], ["Ga", 0.0, 0.5, 0.3733], ["Ga", 0.1667, 0.8333, 0.3733], ["Ga", 0.0, 0.0, 0.3733], ["Ga", 0.1667, 0.3333, 0.3733], ["Ga", 0.3333, 0.6667, 0.3733], ["Ga", 0.3333, 0.1667, 0.3733], ["Ga", 0.5, 0.5, 0.3733], ["Ga", 0.6667, 0.8333, 0.3733], ["Ga", 0.5, 0.0, 0.3733], ["Ga", 0.6667, 0.3333, 0.3733], ["Ga", 0.8333, 0.6667, 0.3733], ["Ga", 0.8333, 0.1667, 0.3733], ["N", 0.1667, 0.6667, 0.3598], ["N", 0.3333, 1.0, 0.3598], ["N", 0.1667, 0.1667, 0.3598], ["N", 0.3333, 0.5, 0.3598], ["N", 0.5, 0.8333, 0.3598], ["N", 0.5, 0.3333, 0.3598], ["N", 0.6667, 0.6667, 0.3598], ["N", 0.8333, 1.0, 0.3598], ["N", 0.6667, 0.1667, 0.3598], ["N", 0.8333, 0.5, 0.3598], ["N", 0.0, 0.8333, 0.3598], ["N", 1.0, 0.3333, 0.3598], ["H", 0.3333, 1.0, 0.3382], ["H", 0.1667, 0.1667, 0.3382], ["H", 0.3333, 0.5, 0.3382], ["H", 0.5, 0.8333, 0.3382], ["H", 0.6667, 0.6667, 0.3382], ["H", 0.6667, 0.1667, 0.3382], ["H", 0.8333, 0.5, 0.3382], ["H", 0.0, 0.8333, 0.3382], ["H", 1.0, 0.3333, 0.3382], ["Ga", 0.9969, 0.4969, 0.0076], ["Ga", 0.1797, 0.843, 0.9974], ["Ga", 0.9982, 0.995, 0.0022], ["Ga", 0.1568, 0.3279, 0.9988], ["Ga", 0.3309, 0.6621, 0.0063], ["Ga", 0.3294, 0.1678, 0.0025], ["Ga", 0.4936, 0.5049, 0.9985], ["Ga", 0.6678, 0.8333, 0.9988], ["Ga", 0.467, 0.9831, 0.9988], ["Ga", 0.6649, 0.3338, 0.0013], ["Ga", 0.8255, 0.662, 0.9976], ["Ga", 0.8171, 0.1575, 1.0], ["N", 0.1646, 0.6667, 0.0129], ["N", 0.3253, 0.0048, 0.0177], ["N", 0.1606, 0.1651, 0.0145], ["N", 0.3251, 0.4943, 0.0149], ["N", 0.4985, 0.8323, 0.0119], ["N", 0.5001, 0.3404, 0.0119], ["N", 0.6637, 0.6674, 0.0132], ["N", 0.8303, 0.9991, 0.0133], ["N", 0.6483, 0.157, 0.0127], ["N", 0.8309, 0.4999, 0.0137], ["N", 0.0001, 0.8244, 0.0113], ["N", 0.9857, 0.3247, 0.0136], ["Ga", 0.167, 0.669, 0.0562], ["Ga", 0.3329, 0.0008, 0.0568], ["Ga", 0.1662, 0.1663, 0.0554], ["Ga", 0.3328, 0.4977, 0.0558], ["Ga", 0.5023, 0.8355, 0.0551], ["Ga", 0.4996, 0.3344, 0.0546], ["Ga", 0.6663, 0.6668, 0.0544], ["Ga", 0.8331, 0.9998, 0.055], ["Ga", 0.6635, 0.165, 0.0546], ["Ga", 0.8313, 0.5006, 0.0559], ["Ga", 0.0006, 0.8315, 0.0539], ["Ga", 0.9988, 0.3301, 0.0556], ["N", 0.0, 0.5, 0.0684], ["N", 0.1667, 0.8333, 0.0684], ["N", 0.0, 0.0, 0.0684], ["N", 0.1667, 0.3333, 0.0684], ["N", 0.3333, 0.6667, 0.0684], ["N", 0.3333, 0.1667, 0.0684], ["N", 0.5, 0.5, 0.0684], ["N", 0.6667, 0.8333, 0.0684], ["N", 0.5, 0.0, 0.0684], ["N", 0.6667, 0.3333, 0.0684], ["N", 0.8333, 0.6667, 0.0684], ["N", 0.8333, 0.1667, 0.0684], ["Ga", 0.0, 0.5, 0.1097], ["Ga", 0.1667, 0.8333, 0.1097], ["Ga", 0.0, 0.0, 0.1097], ["Ga", 0.1667, 0.3333, 0.1097], ["Ga", 0.3333, 0.6667, 0.1097], ["Ga", 0.3333, 0.1667, 0.1097], ["Ga", 0.5, 0.5, 0.1097], ["Ga", 0.6667, 0.8333, 0.1097], ["Ga", 0.5, 0.0, 0.1097], ["Ga", 0.6667, 0.3333, 0.1097], ["Ga", 0.8333, 0.6667, 0.1097], ["Ga", 0.8333, 0.1667, 0.1097], ["N", 0.1667, 0.6667, 0.1233], ["N", 0.3333, 1.0, 0.1233], ["N", 0.1667, 0.1667, 0.1233], ["N", 0.3333, 0.5, 0.1233], ["N", 0.5, 0.8333, 0.1233], ["N", 0.5, 0.3333, 0.1233], ["N", 0.6667, 0.6667, 0.1233], ["N", 0.8333, 1.0, 0.1233], ["N", 0.6667, 0.1667, 0.1233], ["N", 0.8333, 0.5, 0.1233], ["N", 0.0, 0.8333, 0.1233], ["N", 1.0, 0.3333, 0.1233], ["Ga", 0.1667, 0.6667, 0.1646], ["Ga", 0.3333, 1.0, 0.1646], ["Ga", 0.1667, 0.1667, 0.1646], ["Ga", 0.3333, 0.5, 0.1646], ["Ga", 0.5, 0.8333, 0.1646], ["Ga", 0.5, 0.3333, 0.1646], ["Ga", 0.6667, 0.6667, 0.1646], ["Ga", 0.8333, 1.0, 0.1646], ["Ga", 0.6667, 0.1667, 0.1646], ["Ga", 0.8333, 0.5, 0.1646], ["Ga", 0.0, 0.8333, 0.1646], ["Ga", 1.0, 0.3333, 0.1646], ["N", 0.0, 0.5, 0.1781], ["N", 0.1667, 0.8333, 0.1781], ["N", 0.0, 0.0, 0.1781], ["N", 0.1667, 0.3333, 0.1781], ["N", 0.3333, 0.6667, 0.1781], ["N", 0.3333, 0.1667, 0.1781], ["N", 0.5, 0.5, 0.1781], ["N", 0.6667, 0.8333, 0.1781], ["N", 0.5, 0.0, 0.1781], ["N", 0.6667, 0.3333, 0.1781], ["N", 0.8333, 0.6667, 0.1781], ["N", 0.8333, 0.1667, 0.1781], ["Ga", 0.0, 0.5, 0.2195], ["Ga", 0.1667, 0.8333, 0.2195], ["Ga", 0.0, 0.0, 0.2195], ["Ga", 0.1667, 0.3333, 0.2195], ["Ga", 0.3333, 0.6667, 0.2195], ["Ga", 0.3333, 0.1667, 0.2195], ["Ga", 0.5, 0.5, 0.2195], ["Ga", 0.6667, 0.8333, 0.2195], ["Ga", 0.5, 0.0, 0.2195], ["Ga", 0.6667, 0.3333, 0.2195], ["Ga", 0.8333, 0.6667, 0.2195], ["Ga", 0.8333, 0.1667, 0.2195], ["N", 0.1667, 0.6667, 0.233], ["N", 0.3333, 1.0, 0.233], ["N", 0.1667, 0.1667, 0.233], ["N", 0.3333, 0.5, 0.233], ["N", 0.5, 0.8333, 0.233], ["N", 0.5, 0.3333, 0.233], ["N", 0.6667, 0.6667, 0.233], ["N", 0.8333, 1.0, 0.233], ["N", 0.6667, 0.1667, 0.233], ["N", 0.8333, 0.5, 0.233], ["N", 0.0, 0.8333, 0.233], ["N", 1.0, 0.3333, 0.233], ["H", 0.3333, 1.0, 0.2546], ["H", 0.1667, 0.1667, 0.2546], ["H", 0.3333, 0.5, 0.2546], ["H", 0.5, 0.8333, 0.2546], ["H", 0.6667, 0.6667, 0.2546], ["H", 0.6667, 0.1667, 0.2546], ["H", 0.8333, 0.5, 0.2546], ["H", 0.0, 0.8333, 0.2546], ["H", 1.0, 0.3333, 0.2546], ["O", 0.4573, 0.5655, 0.8295], ["O", 0.9091, 0.0703, 0.9234], ["O", 0.1781, 0.0227, 0.8127], ["Lu", 0.1595, 0.3424, 0.7881], ["Lu", 0.3804, 0.181, 0.8244], ["Lu", 0.4304, 0.1941, 0.8935], ["N", 0.2865, 0.7762, 0.7619], ["N", 0.6613, 0.5398, 0.73], ["Lu", 0.7119, 0.3125, 0.799], ["O", 0.0181, 0.3802, 0.6929], ["N", 0.0569, 0.2953, 0.8288], ["O", 0.0373, 0.6887, 0.8199], ["Lu", 0.7819, 0.4271, 0.7314], ["Lu", 0.2874, 0.1001, 0.7005], ["N", 0.8642, 0.3887, 0.8372], ["N", 0.3582, 0.3294, 0.7929], ["O", 0.4827, 0.6157, 0.7036], ["Lu", 0.395, 0.696, 0.7995], ["Si", 0.337, 0.026, 0.9444], ["N", 0.3213, 0.8982, 0.9674], ["O", 0.3282, 0.2635, 0.8607], ["Si", 0.8925, 0.2503, 0.8387], ["O", 0.2504, 0.5132, 0.869], ["N", 0.7992, 0.0516, 0.6949], ["Lu", 0.3432, 0.5671, 0.659], ["O", 0.0151, 0.8084, 0.7619], ["O", 0.5225, 0.8908, 0.7226], ["Lu", 0.1041, 0.5497, 0.8413], ["Lu", 0.1598, 0.1923, 0.6473], ["Lu", 0.5391, 0.2784, 0.6589], ["O", 0.4847, 0.3916, 0.6878], ["O", 0.6759, 0.8127, 0.6302], ["O", 0.8573, 0.8645, 0.8024], ["Lu", 0.6299, 0.6354, 0.9314], ["N", 0.1466, 0.3278, 0.9609], ["O", 0.7063, 0.8413, 0.9593], ["Lu", 0.8064, 0.9728, 0.8829], ["Lu", 0.9786, 0.7608, 0.6595], ["Lu", 0.866, 0.3505, 0.6569], ["N", 0.2439, 0.6565, 0.6904], ["O", 0.4677, 0.5444, 0.9619], ["O", 0.8311, 0.8208, 0.9164], ["Lu", 0.4351, 0.4818, 0.8721], ["Si", 0.0691, 0.55, 0.6966], ["Lu", 0.2893, 0.4908, 0.9345], ["N", 0.0185, 0.1575, 0.7615], ["N", 0.297, 0.0573, 0.7433], ["N", 0.0142, 0.5766, 0.7281], ["O", 0.7674, 0.605, 0.9611], ["Si", 0.5008, 0.4725, 0.809], ["N", 0.3662, 0.7316, 0.6342], ["O", 0.2202, 0.6294, 0.9223], ["O", 0.9951, 0.9911, 0.6345], ["Lu", 0.3029, 0.8491, 0.6626], ["Si", 0.6813, 0.6701, 0.6421], ["O", 0.0121, 0.0043, 0.8687], ["O", 0.719, 0.328, 0.9614], ["Lu", 0.9961, 0.8511, 0.8307], ["N", 0.2387, 0.021, 0.9159], ["O", 0.4547, 0.0743, 0.6784], ["O", 0.9835, 0.5699, 0.6691], ["O", 0.1519, 0.1869, 0.691], ["Lu", 0.1497, 0.1632, 0.9386], ["Lu", 0.4655, 0.0022, 0.7642], ["N", 0.8112, 0.6551, 0.6286], ["Lu", 0.799, 0.002, 0.7832], ["Lu", 0.5434, 0.9889, 0.8356], ["Lu", 0.3725, 0.7354, 0.8819], ["Lu", 0.1535, 0.8138, 0.7303], ["O", 0.9879, 0.97, 0.9628], ["O", 0.3177, 0.1483, 0.9635], ["O", 0.476, 0.6352, 0.9046], ["O", 0.5667, 0.9017, 0.7918], ["O", 0.8238, 0.5046, 0.7749], ["Lu", 0.7672, 0.4978, 0.8591], ["Lu", 0.9987, 0.2004, 0.7161], ["O", 0.4629, 0.1019, 0.8591], ["Si", 0.595, 0.5534, 0.6989], ["O", 0.7366, 0.1025, 0.9625], ["O", 0.7602, 0.8547, 0.7497], ["O", 0.2598, 0.3224, 0.9075], ["Lu", 0.4393, 0.4172, 0.7507], ["N", 0.5108, 0.1098, 0.9312], ["N", 0.6723, 0.2055, 0.7489], ["O", 0.7148, 0.3116, 0.6881], ["O", 0.521, 0.541, 0.6334], ["O", 0.7669, 0.131, 0.8179], ["O", 0.6981, 0.3329, 0.6299], ["O", 0.2031, 0.3887, 0.6327], ["O", 0.343, 0.191, 0.6342], ["Lu", 0.6793, 0.8387, 0.7111], ["O", 0.8834, 0.1786, 0.8702], ["O", 0.5078, 0.1176, 0.8024], ["N", 0.1535, 0.8917, 0.6889], ["O", 0.1495, 0.7182, 0.8796], ["O", 0.8847, 0.7147, 0.8656], ["Lu", 0.1202, 0.2381, 0.8673], ["O", 0.0084, 0.6876, 0.9271], ["Lu", 0.6348, 0.1059, 0.7073], ["Lu", 0.124, 0.0307, 0.7709], ["Lu", 0.0373, 0.8505, 0.8971], ["Si", 0.6495, 0.1682, 0.9503], ["O", 0.9451, 0.4707, 0.8999], ["Lu", 0.0588, 0.6326, 0.7789], ["Si", 0.8544, 0.9306, 0.9425], ["O", 0.2948, 0.484, 0.7518], ["O", 0.3581, 0.7742, 0.8366], ["Si", 0.0835, 0.6191, 0.9078], ["O", 0.1522, 0.827, 0.6316], ["O", 0.5643, 0.5813, 0.7815], ["O", 0.1686, 0.5404, 0.7989], ["Lu", 0.7844, 0.6924, 0.7683], ["Lu", 0.8017, 0.4911, 0.9286], ["N", 0.877, 0.1906, 0.6326], ["Lu", 0.3486, 0.6741, 0.7297], ["Lu", 0.8196, 0.003, 0.6515], ["N", 0.7137, 0.6905, 0.6778], ["N", 0.6274, 0.4571, 0.8998], ["O", 0.5943, 0.8992, 0.8719], ["N", 0.6039, 0.42, 0.8255]]}, "structure_after_r2scan": {"lattice_angstrom": [[9.567, 5.524, 0.0], [-9.567, 5.524, 0.0], [0.0, 0.0, 47.332]], "sites_fractional": [["Ga", 0.0066, 0.5057, 0.5852], ["Ga", 0.1659, 0.8329, 0.5947], ["Ga", 0.0037, 0.0005, 0.5937], ["Ga", 0.1767, 0.3476, 0.5943], ["Ga", 0.343, 0.6788, 0.597], ["Ga", 0.3424, 0.1729, 0.5939], ["Ga", 0.5063, 0.5081, 0.5934], ["Ga", 0.6716, 0.8329, 0.5913], ["Ga", 0.5053, 0.0016, 0.587], ["Ga", 0.6769, 0.34, 0.5928], ["Ga", 0.8382, 0.6712, 0.5908], ["Ga", 0.8383, 0.169, 0.5943], ["N", 0.1745, 0.6727, 0.5791], ["N", 0.3363, 0.0022, 0.5803], ["N", 0.1728, 0.1739, 0.5813], ["N", 0.341, 0.5102, 0.5799], ["N", 0.5079, 0.8375, 0.5783], ["N", 0.5076, 0.34, 0.5802], ["N", 0.6684, 0.6682, 0.5771], ["N", 0.8386, 0.0018, 0.5792], ["N", 0.6715, 0.1702, 0.5787], ["N", 0.8391, 0.503, 0.5773], ["N", 0.0074, 0.8397, 0.5784], ["N", 0.007, 0.3376, 0.5791], ["Ga", 0.1701, 0.6697, 0.5378], ["Ga", 0.3321, 0.0002, 0.5381], ["Ga", 0.167, 0.1677, 0.5392], ["Ga", 0.3347, 0.5018, 0.5389], ["Ga", 0.5008, 0.832, 0.5374], ["Ga", 0.5009, 0.335, 0.5387], ["Ga", 0.6661, 0.6664, 0.5372], ["Ga", 0.8341, 0.9997, 0.5384], ["Ga", 0.6686, 0.1681, 0.5376], ["Ga", 0.8326, 0.5004, 0.5367], ["Ga", 0.001, 0.8348, 0.538], ["Ga", 0.0012, 0.3321, 0.5376], ["N", 0.0, 0.5, 0.5244], ["N", 0.1667, 0.8333, 0.5244], ["N", 0.0, 0.0, 0.5244], ["N", 0.1667, 0.3333, 0.5244], ["N", 0.3333, 0.6667, 0.5244], ["N", 0.3333, 0.1667, 0.5244], ["N", 0.5, 0.5, 0.5244], ["N", 0.6667, 0.8333, 0.5244], ["N", 0.5, 0.0, 0.5244], ["N", 0.6667, 0.3333, 0.5244], ["N", 0.8333, 0.6667, 0.5244], ["N", 0.8333, 0.1667, 0.5244], ["Ga", 0.0, 0.5, 0.483], ["Ga", 0.1667, 0.8333, 0.483], ["Ga", 0.0, 0.0, 0.483], ["Ga", 0.1667, 0.3333, 0.483], ["Ga", 0.3333, 0.6667, 0.483], ["Ga", 0.3333, 0.1667, 0.483], ["Ga", 0.5, 0.5, 0.483], ["Ga", 0.6667, 0.8333, 0.483], ["Ga", 0.5, 0.0, 0.483], ["Ga", 0.6667, 0.3333, 0.483], ["Ga", 0.8333, 0.6667, 0.483], ["Ga", 0.8333, 0.1667, 0.483], ["N", 0.1667, 0.6667, 0.4695], ["N", 0.3333, 1.0, 0.4695], ["N", 0.1667, 0.1667, 0.4695], ["N", 0.3333, 0.5, 0.4695], ["N", 0.5, 0.8333, 0.4695], ["N", 0.5, 0.3333, 0.4695], ["N", 0.6667, 0.6667, 0.4695], ["N", 0.8333, 1.0, 0.4695], ["N", 0.6667, 0.1667, 0.4695], ["N", 0.8333, 0.5, 0.4695], ["N", 0.0, 0.8333, 0.4695], ["N", 1.0, 0.3333, 0.4695], ["Ga", 0.1667, 0.6667, 0.4282], ["Ga", 0.3333, 1.0, 0.4282], ["Ga", 0.1667, 0.1667, 0.4282], ["Ga", 0.3333, 0.5, 0.4282], ["Ga", 0.5, 0.8333, 0.4282], ["Ga", 0.5, 0.3333, 0.4282], ["Ga", 0.6667, 0.6667, 0.4282], ["Ga", 0.8333, 1.0, 0.4282], ["Ga", 0.6667, 0.1667, 0.4282], ["Ga", 0.8333, 0.5, 0.4282], ["Ga", 0.0, 0.8333, 0.4282], ["Ga", 1.0, 0.3333, 0.4282], ["N", 0.0, 0.5, 0.4146], ["N", 0.1667, 0.8333, 0.4146], ["N", 0.0, 0.0, 0.4146], ["N", 0.1667, 0.3333, 0.4146], ["N", 0.3333, 0.6667, 0.4146], ["N", 0.3333, 0.1667, 0.4146], ["N", 0.5, 0.5, 0.4146], ["N", 0.6667, 0.8333, 0.4146], ["N", 0.5, 0.0, 0.4146], ["N", 0.6667, 0.3333, 0.4146], ["N", 0.8333, 0.6667, 0.4146], ["N", 0.8333, 0.1667, 0.4146], ["Ga", 0.0, 0.5, 0.3733], ["Ga", 0.1667, 0.8333, 0.3733], ["Ga", 0.0, 0.0, 0.3733], ["Ga", 0.1667, 0.3333, 0.3733], ["Ga", 0.3333, 0.6667, 0.3733], ["Ga", 0.3333, 0.1667, 0.3733], ["Ga", 0.5, 0.5, 0.3733], ["Ga", 0.6667, 0.8333, 0.3733], ["Ga", 0.5, 0.0, 0.3733], ["Ga", 0.6667, 0.3333, 0.3733], ["Ga", 0.8333, 0.6667, 0.3733], ["Ga", 0.8333, 0.1667, 0.3733], ["N", 0.1667, 0.6667, 0.3598], ["N", 0.3333, 1.0, 0.3598], ["N", 0.1667, 0.1667, 0.3598], ["N", 0.3333, 0.5, 0.3598], ["N", 0.5, 0.8333, 0.3598], ["N", 0.5, 0.3333, 0.3598], ["N", 0.6667, 0.6667, 0.3598], ["N", 0.8333, 1.0, 0.3598], ["N", 0.6667, 0.1667, 0.3598], ["N", 0.8333, 0.5, 0.3598], ["N", 0.0, 0.8333, 0.3598], ["N", 1.0, 0.3333, 0.3598], ["H", 0.3333, 1.0, 0.3382], ["H", 0.1667, 0.1667, 0.3382], ["H", 0.3333, 0.5, 0.3382], ["H", 0.5, 0.8333, 0.3382], ["H", 0.6667, 0.6667, 0.3382], ["H", 0.6667, 0.1667, 0.3382], ["H", 0.8333, 0.5, 0.3382], ["H", 0.0, 0.8333, 0.3382], ["H", 1.0, 0.3333, 0.3382], ["Ga", 0.996, 0.4933, 0.0066], ["Ga", 0.1769, 0.8397, 0.9976], ["Ga", 0.9977, 0.9921, 0.0022], ["Ga", 0.1579, 0.3253, 0.9981], ["Ga", 0.33, 0.6605, 0.0041], ["Ga", 0.3286, 0.1642, 0.0019], ["Ga", 0.4936, 0.5008, 0.9976], ["Ga", 0.6674, 0.8298, 0.9984], ["Ga", 0.4655, 0.9801, 0.9986], ["Ga", 0.6648, 0.3303, 0.001], ["Ga", 0.8245, 0.6574, 0.9976], ["Ga", 0.8174, 0.1539, 0.9999], ["N", 0.1635, 0.6633, 0.0131], ["N", 0.3247, 0.0023, 0.0179], ["N", 0.1608, 0.162, 0.0146], ["N", 0.326, 0.4939, 0.0143], ["N", 0.4981, 0.8296, 0.0119], ["N", 0.4997, 0.3365, 0.012], ["N", 0.6625, 0.6638, 0.0133], ["N", 0.83, 0.9956, 0.0136], ["N", 0.6487, 0.1541, 0.0131], ["N", 0.8303, 0.4955, 0.0142], ["N", 0.9983, 0.8211, 0.0121], ["N", 0.9862, 0.322, 0.0136], ["Ga", 0.1671, 0.6685, 0.0556], ["Ga", 0.333, 0.0009, 0.0567], ["Ga", 0.1663, 0.166, 0.055], ["Ga", 0.3329, 0.4981, 0.055], ["Ga", 0.5018, 0.8347, 0.0545], ["Ga", 0.4996, 0.3341, 0.0541], ["Ga", 0.6659, 0.6662, 0.054], ["Ga", 0.8329, 0.9993, 0.0548], ["Ga", 0.6633, 0.1644, 0.0543], ["Ga", 0.8315, 0.5002, 0.0556], ["Ga", 0.0004, 0.8309, 0.0538], ["Ga", 0.9987, 0.3299, 0.0551], ["N", 0.0, 0.5, 0.0684], ["N", 0.1667, 0.8333, 0.0684], ["N", 0.0, 0.0, 0.0684], ["N", 0.1667, 0.3333, 0.0684], ["N", 0.3333, 0.6667, 0.0684], ["N", 0.3333, 0.1667, 0.0684], ["N", 0.5, 0.5, 0.0684], ["N", 0.6667, 0.8333, 0.0684], ["N", 0.5, 0.0, 0.0684], ["N", 0.6667, 0.3333, 0.0684], ["N", 0.8333, 0.6667, 0.0684], ["N", 0.8333, 0.1667, 0.0684], ["Ga", 0.0, 0.5, 0.1097], ["Ga", 0.1667, 0.8333, 0.1097], ["Ga", 0.0, 0.0, 0.1097], ["Ga", 0.1667, 0.3333, 0.1097], ["Ga", 0.3333, 0.6667, 0.1097], ["Ga", 0.3333, 0.1667, 0.1097], ["Ga", 0.5, 0.5, 0.1097], ["Ga", 0.6667, 0.8333, 0.1097], ["Ga", 0.5, 0.0, 0.1097], ["Ga", 0.6667, 0.3333, 0.1097], ["Ga", 0.8333, 0.6667, 0.1097], ["Ga", 0.8333, 0.1667, 0.1097], ["N", 0.1667, 0.6667, 0.1233], ["N", 0.3333, 1.0, 0.1233], ["N", 0.1667, 0.1667, 0.1233], ["N", 0.3333, 0.5, 0.1233], ["N", 0.5, 0.8333, 0.1233], ["N", 0.5, 0.3333, 0.1233], ["N", 0.6667, 0.6667, 0.1233], ["N", 0.8333, 1.0, 0.1233], ["N", 0.6667, 0.1667, 0.1233], ["N", 0.8333, 0.5, 0.1233], ["N", 0.0, 0.8333, 0.1233], ["N", 1.0, 0.3333, 0.1233], ["Ga", 0.1667, 0.6667, 0.1646], ["Ga", 0.3333, 1.0, 0.1646], ["Ga", 0.1667, 0.1667, 0.1646], ["Ga", 0.3333, 0.5, 0.1646], ["Ga", 0.5, 0.8333, 0.1646], ["Ga", 0.5, 0.3333, 0.1646], ["Ga", 0.6667, 0.6667, 0.1646], ["Ga", 0.8333, 1.0, 0.1646], ["Ga", 0.6667, 0.1667, 0.1646], ["Ga", 0.8333, 0.5, 0.1646], ["Ga", 0.0, 0.8333, 0.1646], ["Ga", 1.0, 0.3333, 0.1646], ["N", 0.0, 0.5, 0.1781], ["N", 0.1667, 0.8333, 0.1781], ["N", 0.0, 0.0, 0.1781], ["N", 0.1667, 0.3333, 0.1781], ["N", 0.3333, 0.6667, 0.1781], ["N", 0.3333, 0.1667, 0.1781], ["N", 0.5, 0.5, 0.1781], ["N", 0.6667, 0.8333, 0.1781], ["N", 0.5, 0.0, 0.1781], ["N", 0.6667, 0.3333, 0.1781], ["N", 0.8333, 0.6667, 0.1781], ["N", 0.8333, 0.1667, 0.1781], ["Ga", 0.0, 0.5, 0.2195], ["Ga", 0.1667, 0.8333, 0.2195], ["Ga", 0.0, 0.0, 0.2195], ["Ga", 0.1667, 0.3333, 0.2195], ["Ga", 0.3333, 0.6667, 0.2195], ["Ga", 0.3333, 0.1667, 0.2195], ["Ga", 0.5, 0.5, 0.2195], ["Ga", 0.6667, 0.8333, 0.2195], ["Ga", 0.5, 0.0, 0.2195], ["Ga", 0.6667, 0.3333, 0.2195], ["Ga", 0.8333, 0.6667, 0.2195], ["Ga", 0.8333, 0.1667, 0.2195], ["N", 0.1667, 0.6667, 0.233], ["N", 0.3333, 1.0, 0.233], ["N", 0.1667, 0.1667, 0.233], ["N", 0.3333, 0.5, 0.233], ["N", 0.5, 0.8333, 0.233], ["N", 0.5, 0.3333, 0.233], ["N", 0.6667, 0.6667, 0.233], ["N", 0.8333, 1.0, 0.233], ["N", 0.6667, 0.1667, 0.233], ["N", 0.8333, 0.5, 0.233], ["N", 0.0, 0.8333, 0.233], ["N", 1.0, 0.3333, 0.233], ["H", 0.3333, 1.0, 0.2546], ["H", 0.1667, 0.1667, 0.2546], ["H", 0.3333, 0.5, 0.2546], ["H", 0.5, 0.8333, 0.2546], ["H", 0.6667, 0.6667, 0.2546], ["H", 0.6667, 0.1667, 0.2546], ["H", 0.8333, 0.5, 0.2546], ["H", 0.0, 0.8333, 0.2546], ["H", 1.0, 0.3333, 0.2546], ["O", 0.4473, 0.5441, 0.8281], ["O", 0.9041, 0.0489, 0.9235], ["O", 0.1738, 0.0087, 0.8156], ["Lu", 0.1631, 0.3292, 0.7897], ["Lu", 0.3829, 0.1633, 0.8253], ["Lu", 0.4431, 0.1892, 0.8938], ["N", 0.2899, 0.7588, 0.7632], ["N", 0.658, 0.5239, 0.7295], ["Lu", 0.7159, 0.297, 0.7999], ["O", 0.0293, 0.3719, 0.6922], ["N", 0.0655, 0.285, 0.8316], ["O", 0.0414, 0.6719, 0.821], ["Lu", 0.7809, 0.4114, 0.7324], ["Lu", 0.2932, 0.088, 0.7032], ["N", 0.8637, 0.3697, 0.8406], ["N", 0.3571, 0.3082, 0.7935], ["O", 0.4866, 0.6089, 0.7013], ["Lu", 0.3917, 0.6869, 0.8005], ["Si", 0.3337, 0.0184, 0.9444], ["N", 0.3173, 0.8927, 0.9685], ["O", 0.3325, 0.2465, 0.8621], ["Si", 0.8976, 0.2345, 0.8401], ["O", 0.2576, 0.5244, 0.8712], ["N", 0.8106, 0.0454, 0.6959], ["Lu", 0.3451, 0.5617, 0.6602], ["O", 0.0195, 0.7944, 0.764], ["O", 0.5294, 0.8788, 0.7234], ["Lu", 0.1003, 0.5338, 0.8433], ["Lu", 0.1816, 0.1894, 0.6502], ["Lu", 0.5443, 0.2653, 0.6599], ["O", 0.4882, 0.3861, 0.685], ["O", 0.6822, 0.8126, 0.6307], ["O", 0.8499, 0.8414, 0.8035], ["Lu", 0.6293, 0.6059, 0.9296], ["N", 0.1452, 0.3186, 0.9605], ["O", 0.7036, 0.8265, 0.96], ["Lu", 0.8016, 0.9437, 0.8833], ["Lu", 0.9754, 0.7441, 0.6625], ["Lu", 0.869, 0.3403, 0.6585], ["N", 0.2486, 0.65, 0.6915], ["O", 0.4654, 0.526, 0.9607], ["O", 0.8303, 0.7983, 0.9179], ["Lu", 0.4122, 0.4663, 0.8704], ["Si", 0.0744, 0.5394, 0.6973], ["Lu", 0.2871, 0.4784, 0.9324], ["N", 0.0215, 0.1432, 0.7633], ["N", 0.2998, 0.0393, 0.7451], ["N", 0.0122, 0.5606, 0.7283], ["O", 0.7671, 0.5875, 0.9623], ["Si", 0.4998, 0.453, 0.809], ["N", 0.3662, 0.7251, 0.6345], ["O", 0.2457, 0.6433, 0.9266], ["O", 0.0103, 0.0081, 0.6335], ["Lu", 0.3016, 0.8407, 0.6639], ["Si", 0.6874, 0.6685, 0.6425], ["O", 0.004, 0.9687, 0.8686], ["O", 0.7179, 0.3134, 0.9627], ["Lu", 0.9903, 0.8267, 0.831], ["N", 0.237, 0.0134, 0.916], ["O", 0.4558, 0.0608, 0.6793], ["O", 0.992, 0.561, 0.6689], ["O", 0.164, 0.182, 0.6939], ["Lu", 0.1421, 0.15, 0.9375], ["Lu", 0.4702, 0.9879, 0.7648], ["N", 0.8209, 0.6618, 0.6284], ["Lu", 0.8022, 0.9858, 0.7836], ["Lu", 0.5541, 0.9805, 0.8357], ["Lu", 0.3803, 0.738, 0.8831], ["Lu", 0.1559, 0.7989, 0.7318], ["O", 0.9857, 0.9583, 0.9636], ["O", 0.3156, 0.1417, 0.9635], ["O", 0.4821, 0.62, 0.9039], ["O", 0.5706, 0.8887, 0.7926], ["O", 0.8236, 0.4886, 0.7756], ["Lu", 0.7563, 0.4741, 0.8599], ["Lu", 0.0073, 0.1936, 0.7182], ["O", 0.4767, 0.0937, 0.8604], ["Si", 0.5968, 0.5436, 0.6984], ["O", 0.7382, 0.0912, 0.9634], ["O", 0.7653, 0.8404, 0.7498], ["O", 0.2365, 0.3051, 0.9054], ["Lu", 0.4395, 0.3969, 0.7514], ["N", 0.5078, 0.0938, 0.9325], ["N", 0.6763, 0.1906, 0.7492], ["O", 0.7164, 0.2999, 0.6889], ["O", 0.5265, 0.5424, 0.633], ["O", 0.7767, 0.1218, 0.8176], ["O", 0.7049, 0.3383, 0.6304], ["O", 0.2053, 0.3758, 0.6334], ["O", 0.3553, 0.1844, 0.6329], ["Lu", 0.6874, 0.8296, 0.7114], ["O", 0.8814, 0.1471, 0.8698], ["O", 0.513, 0.1046, 0.803], ["N", 0.153, 0.882, 0.6903], ["O", 0.1501, 0.7071, 0.8834], ["O", 0.8828, 0.6885, 0.8671], ["Lu", 0.1129, 0.1923, 0.8663], ["O", 0.0174, 0.6796, 0.931], ["Lu", 0.6405, 0.0929, 0.708], ["Lu", 0.1304, 0.0191, 0.7728], ["Lu", 0.0397, 0.8288, 0.8977], ["Si", 0.6482, 0.1539, 0.9509], ["O", 0.9748, 0.455, 0.9086], ["Lu", 0.0602, 0.6145, 0.7797], ["Si", 0.8509, 0.9108, 0.9429], ["O", 0.2986, 0.468, 0.7519], ["O", 0.366, 0.7728, 0.8379], ["Si", 0.1, 0.6146, 0.9129], ["O", 0.1493, 0.8207, 0.6324], ["O", 0.5689, 0.5599, 0.7818], ["O", 0.1681, 0.5249, 0.8007], ["Lu", 0.786, 0.6767, 0.7684], ["Lu", 0.8155, 0.4767, 0.9304], ["N", 0.8518, 0.1747, 0.6325], ["Lu", 0.3553, 0.6623, 0.7307], ["Lu", 0.8284, 0.0005, 0.6522], ["N", 0.7227, 0.6828, 0.678], ["N", 0.6358, 0.4318, 0.9027], ["O", 0.5978, 0.8868, 0.8725], ["N", 0.6015, 0.4008, 0.826]]}, "definitions": "The barrier for holes is the channel's valence edge less the insulator's, and that for electrons is the insulator's conduction edge less the channel's. By our own rule, the glass's valence edge passes over one filled level for every 20 anions, which in oxides usually puts it 0.2 to 0.7 eV under the highest, and with nitrogen can put it further. Its conduction edge passes over up to as many empty levels that are spread over fewer than ten atoms.", "run_times": ["r²SCAN and HSE06 on the channel's crystal (4 atoms): 11 s on 16 vCPUs (Intel Xeon).", "melt, quench and vibrations of the glass with PET-MAD, 6 runs (105 atoms): 986 to 1,504 s each on 4 vCPUs (Intel Xeon).", "r²SCAN relaxation of the glass in the DFT code, 6 runs (105 atoms): 162 to 919 s each on 16 vCPUs (AMD EPYC, Intel Xeon).", "levels of the glass in the DFT code, once with HSE06 and twice with dielectric-dependent PBE0, 6 runs (105 atoms): 546 to 1,003 s each on 16 vCPUs (AMD EPYC, Intel Xeon).", "melt and quench of the insulator on the channel with PET-MAD, 10 runs (288 atoms): 744 to 1,482 s each on 16 vCPUs (AMD EPYC, Intel Xeon).", "r²SCAN relaxation of the stack in the DFT code, 10 runs (378 atoms): 532 to 1,334 s each on 16 vCPUs (AMD EPYC, Intel Xeon)."]}